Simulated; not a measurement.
{"formula": "CeAl2PuO6", "space_group": "C2", "property": "magnetic ground state among collinear orders", "method": {"name": "r²SCAN+U (U = 1 eV on Ce)", "program": "dft", "known_error": "On oxides and halides of Ce and uranium we have tested it on only two measured magnets, which are too few to give its error."}, "notes": ["The moments are spins alone, and a site's is that within a sphere whose radius is about 0.4 of its atom's shortest bond.", "The values with spin–orbit coupling rest on a further run, with no atom moved and the spins started along c. All the others leave it out. A small change in Ce's spin doesn't show that the coupling matters little.", "A partly filled 5f shell has several states in r²SCAN, and a calculation can end in one that is up to 0.1 eV per atom above the lowest, with another gap and another ranking of the magnetic orders. An order of the 5f electrons can distort a crystal far more here than it really does: in our tests it strained a cubic one by 3.5%.", "The moments on plutonium are the spins alone, without the orbital moment, which opposes the spin and is usually as large or larger. The real moments on plutonium, and their order, may be quite different, or they may vanish. With five 5f electrons plutonium's real moment is about 1 μB at most, and with six it is zero, so a larger spin here doesn't mean a larger real moment.", "r²SCAN puts the filled 5f levels of plutonium too high and the empty ones too low, so the real gap may be much wider than r²SCAN's, as it was by 1.5 to 2 eV in our tests of three dioxides.", "With spin–orbit coupling a gap in r²SCAN+U is usually too narrow, so it needn't be nearer the real one than the gap without."], "caution": "Some of these results are doubtful; see the notes after them.", "structure": {"cell": {"a": 9.262, "b": 5.297, "c": 5.282, "beta": 124.67}, "sites": [["Ce", "2a", 0, 0, 0], ["Al", "4c", 0.2499, 0.4995, 0.25], ["Pu", "2b", 0, 0.4999, 0.5], ["O", "2a", 0, 0.5018, 0], ["O", "2b", 0, 0.9971, 0.5], ["O", "4c", 0.2471, 0.286, 0.5341], ["O", "4c", 0.2494, 0.7123, 0.9619]], "relaxed_in": "r²SCAN+U (U = 1 eV on Ce)", "starting_structure": "a calculated one, made by putting other elements into a structure from the Materials Project or the Crystallography Open Database and relaxing it with the learned potential PET-OMat"}, "values": {"magnetic_order": "ferromagnetic", "kind_of_order_is_decided_in_this_method": false, "net_moment_μB_per_formula_unit": 6.0, "magnetisation_T": 0.66, "site_moments_μB": {"Ce": 0.96, "Pu": 4.52}, "with_spin_orbit": {"sizes_of_spin_moments_μB": {"Ce": 0.95, "Pu": 4.36}, "net_spin_moment_μB_per_formula_unit": 5.84}, "without_it_on_the_same_k_points": {"sizes_of_spin_moments_μB": {"Ce": 0.96, "Pu": 4.52}, "net_spin_moment_μB_per_formula_unit": 6.0}, "list_of_orders_from_another_structure_or_filling": [{"order": "spins opposed in half of the Pu–Pu pairs at 5.32 Å, half at 5.34 Å, half of the Ce–Pu pairs at 3.74 Å and none at 3.76 Å", "energy_meV_per_magnetic_atom": -17.4}, {"order": "spins opposed in half of the Pu–Pu pairs at 5.32 Å, half at 5.34 Å, half of the Ce–Pu pairs at 3.74 Å and half at 3.76 Å", "energy_meV_per_magnetic_atom": -17.2}, {"order": "spins opposed in half of the Pu–Pu pairs at 5.32 Å, half at 5.34 Å, half of the Ce–Pu pairs at 3.74 Å and all at 3.76 Å", "energy_meV_per_magnetic_atom": -17.0}, {"order": "parallel spins", "energy_meV_per_magnetic_atom": 0}, {"order": "Ce opposed to Pu (spins opposed in none of the Pu–Pu pairs at 5.32 Å, none at 5.34 Å, all of the Ce–Pu pairs at 3.74 Å and all at 3.76 Å)", "energy_meV_per_magnetic_atom": 0.6}]}, "ground_state": {"method": "r²SCAN+U", "program": "dft", "energy_above_hull_meV_per_atom": 3}, "notes_on_the_results": {"notes": ["By their coarse meshes of k-points, the list's energies can be several meV off.", "The runs in the list of orders had another structure, spin state or filling of the orbitals than the ground state, so their energies don't measure the coupling of its spins.", "The crystal's structure is within 0.1 Å of space group I-42m.", "The crystal's relaxation began in space group Imm2 with 10 atoms in the primitive cell, and didn't keep that symmetry.", "The magnetic order is undecided, since an order that lay near or below parallel spins in rougher runs has no final run on this structure. The values are for the lowest that has one. The pairs of Pu spins that O bridges at over 140° are Pu–O–Pu at 5.28 to 5.34 Å (172 to 180°).", "This is the lowest state found from ten collinear starts. The list's distances and energies, per Ce or Pu atom, are from rougher runs with fewer k-points, on the structure to which parallel spins first relaxed. With the two compared states relaxed and with the full k-points, the best other state, with Ce opposed to Pu, lies 1.2 meV per Ce or Pu atom higher. The list leaves out further states, from −14.3 up.", "Parallel spins gain 39 meV per Ce or Pu atom by a distortion that changes the crystal's symmetry, to which an opposed order led. Much of that gain may come from another filling of the f orbitals, and not from the atoms' moves.", "Another order, which lay 17.2 meV per Ce or Pu atom below parallel spins in the rougher runs, has no final run on this state's structure. So their lead may be smaller.", "The electrons with a U may settle in several states, and this is the lowest that a search found in this cell. The orbitals with a U have less symmetry than the starting structure, and the atoms were free to follow. An order of f orbitals can distort a crystal far more here than it really does. The moment on Ce is the spin alone, without the orbital moment, which opposes the spin and is usually larger."]}}